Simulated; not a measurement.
{"formula": "Ti2Nb", "space_group": "P2_1/m", "property": "relaxed structure and formation energy", "method": {"name": "r²SCAN", "program": "dft", "known_error": "On alloys and other crystals with few anions or none in our tests, it missed measured formation enthalpies by 0.05 eV per atom and volumes by 1.5% on average. Its competing phases and elements may have used any of our builds. Put on one zero, their energies agreed within 0.13 meV per atom in nine of ten, but about one magnetic run in fifty ended in another state."}, "notes": ["The hull is built from a list of measured and predicted phases of these elements, in the same method. Most of those were relaxed by a learned potential and then loosely by DFT, which in a few left the potential's cell as it was.", "In our tests the cohesive energies of 22 transition metals missed by 0.4 eV per atom on average, and a compound carries its elements' errors in proportion.", "The states at the Fermi level are averaged over about 0.1 eV.", "A label such as Ti1 counts that element's sites, in the structure's order.", "The formation energy is relative to ω-Ti (lower in r²SCAN than its usual form) and bcc Nb.", "Our list of phases has no other structure of this formula, so none was compared."], "caution": "Some of these results are doubtful; see the notes after them.", "values": {"formation_energy_eV_per_atom": 0.06, "energy_above_hull_meV_per_atom": 60, "cohesive_energy_eV_per_atom": 5.21, "band_gap_eV": 0.0, "states_at_fermi_level_per_eV_per_atom": 1.17, "unenhanced_sommerfeld_coefficient_mJ_per_K2_per_mol_of_atoms": 2.75, "density_g_per_cm3": 5.96, "volume_Å3_per_atom": 17.53, "magnetic_order": "ferrimagnetic", "kind_of_order_is_decided_in_this_method": false, "net_moment_μB_per_formula_unit": 0.16, "dimensions_of_bonding": 3, "is_polar": false, "nearest_neighbours_Å": {"Ti–Ti": 2.72, "Ti–Nb": 2.74, "Nb–Nb": 2.79}, "neighbours": {"Ti1": "7 Nb at 2.79 to 3.41 Å and 7 Ti (5 at 2.80 to 2.87 and 2 at 3.34 to 3.43 Å)", "Ti2": "7 Ti (4 at 2.80 to 2.93 and 3 at 3.34 to 3.41 Å) and 7 Nb at 2.81 to 3.27 Å", "Ti3": "6 Ti at 2.72 to 3.34 Å and 6 Nb at 2.81 to 3.06 Å", "Ti4": "10 Ti (9 at 2.72 to 2.99 and 1 at 3.43 Å) and 2 Nb at 2.74 and 3.05 Å", "Ti5": "9 Ti at 2.72 to 3.01 Å and 3 Nb (2 at 2.87 and 1 at 3.41 Å)", "Ti6": "7 Ti at 2.72 to 2.88 Å and 5 Nb (4 at 3.02 to 3.04 and 1 at 3.45 Å)", "Ti7": "4 Nb (1 at 2.85, 1 at 2.89 and 2 at 3.40 Å) and 10 Ti at 2.87 to 3.34 Å", "Ti8": "4 Nb (1 at 2.85, 2 at 2.86 and 1 at 3.31 Å) and 10 Ti at 2.88 to 3.41 Å", "Nb1": "6 Nb (2 at 2.79, 2 at 2.84 and 2 at 3.42 Å) and 8 Ti at 2.81 to 3.41 Å", "Nb2": "10 Ti at 2.74 to 3.45 Å and 4 Nb (2 at 2.79, 1 at 2.89 and 1 at 3.28 Å)", "Nb3": "10 Ti at 2.81 to 3.27 Å and 4 Nb (1 at 2.89, 1 at 2.90 and 2 at 3.42 Å)", "Nb4": "10 Ti at 2.79 to 3.41 Å and 4 Nb (2 at 2.84, 1 at 2.90 and 1 at 3.28 Å)"}, "lowest_mixture_of_other_formulas": [{"formula": "Ti", "share_of_atoms": 0.667}, {"formula": "Nb", "share_of_atoms": 0.333}], "energy_above_that_mixture_meV_per_atom": 60}, "measured": ["Measured on Ti2Nb (phase not stated): band gap 0 eV (a metal, no gap)."], "structure": {"cell": {"a": 8.447, "b": 4.555, "c": 11.49, "beta": 107.91}, "sites": [["Ti", "2e", 0.0722, 0.25, 0.4668], ["Ti", "2e", 0.0776, 0.25, 0.9721], ["Ti", "2e", 0.4037, 0.25, 0.8664], ["Ti", "2e", 0.4092, 0.25, 0.36], ["Ti", "2e", 0.4072, 0.25, 0.614], ["Ti", "2e", 0.4144, 0.25, 0.1123], ["Ti", "2e", 0.7319, 0.25, 0.5564], ["Ti", "2e", 0.7341, 0.25, 0.8086], ["Nb", "2e", 0.0706, 0.25, 0.718], ["Nb", "2e", 0.0803, 0.25, 0.2246], ["Nb", "2e", 0.7443, 0.25, 0.0592], ["Nb", "2e", 0.7454, 0.25, 0.3119]], "relaxed_in": "r²SCAN", "before_relaxation": {"source": "a calculated one from the Open Quantum Materials Database", "space_group": "P2_1/m", "cell": {"a": 8.427, "b": 4.553, "c": 11.465, "beta": 107.73}, "sites": [["Ti", "2e", 0.0735, 0.25, 0.4667], ["Ti", "2e", 0.0779, 0.25, 0.9684], ["Ti", "2e", 0.4036, 0.25, 0.867], ["Ti", "2e", 0.4073, 0.25, 0.3612], ["Ti", "2e", 0.4087, 0.25, 0.6135], ["Ti", "2e", 0.4102, 0.25, 0.1132], ["Ti", "2e", 0.7345, 0.25, 0.5569], ["Ti", "2e", 0.7339, 0.25, 0.8082], ["Nb", "2e", 0.0715, 0.25, 0.7167], ["Nb", "2e", 0.0812, 0.25, 0.221], ["Nb", "2e", 0.7426, 0.25, 0.0593], ["Nb", "2e", 0.7435, 0.25, 0.3134]]}}, "notes_on_the_results": {"notes": ["DFT reaches this structure both by itself and after a learned potential has taken the relaxation's first steps. No distortion of lower symmetry was looked for, except any that an order of spins or orbitals brings, so the crystal may be unstable against one.", "Another order lies about as low in the rougher runs, and the net moment is small, so the kind of order isn't decided.", "DFT often gives a metal weak moments that the real one lacks, so this one's may not be real."]}, "run_times": {"relaxation_and_ground_state": ["The learned potential PET-MAD, first guess at the structure, which DFT may not use (24 atoms): 14 s on 4 vCPUs (Intel Xeon).", "r²SCAN single point, 39 runs: from 39 s (24 atoms, 96 k-points, spin-polarised, light settings) to 23 min (48 atoms, 48 k-points, spin-polarised, light settings) on 4 vCPUs, summing to 4.0 h.", "r²SCAN single point, 15 runs (spin-polarised, light settings): from 16 s (24 atoms, 84 k-points) to 5.0 min (48 atoms, 42 k-points) on 16 vCPUs, summing to 34 min.", "r²SCAN single point, 4 runs (spin-polarised): from 4 s (24 atoms, 84 k-points, light settings) to 7 s (48 atoms, 108 k-points) on one H100 GPU, summing to 22 s.", "r²SCAN relaxation (24 atoms, 96 k-points, spin-polarised, 11 steps): 2.6 min on 16 vCPUs (AMD EPYC).", "r²SCAN relaxation (24 atoms, 36 k-points, spin-polarised, 5 steps): 5 s on one H100 GPU.", "r²SCAN single point (24 atoms, 30 k-points, spin-polarised): 5.2 min on 4 vCPUs (Intel Xeon 6975P-C).", "r²SCAN single point (24 atoms, 84 k-points, spin-polarised, light settings): 1.7 min on one H100 GPU.", "r²SCAN single point, with its SCF unconverged (24 atoms, 84 k-points, spin-polarised, light settings): 51 min on 4 vCPUs (Intel Xeon Platinum 8488C).", "r²SCAN single point with band energies (24 atoms, 216 k-points, bands at 167 k-points, spin-polarised): 7 s on one H100 GPU.", "Together these used 29 vCPU-hours and 2.3 min of an H100."]}}